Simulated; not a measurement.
{"material": "amorphous SiO₂/largely crystalline HfO₂ with an oxide layer of 75% Ge and 25% Ca", "family": "dipole layers between amorphous silica and largely crystalline hafnia", "design": {"dopant": "Ge", "codopant": "Ca", "share": 25}, "added_cations_1e14_per_cm2": {"Ca": 1.81, "Ge": 5.44}, "method": "Learned potentials made this structure. NEP89 quenched the two films, and PET-MAD relaxed them, and then, with every mass set to 25 u, melted the middle of the stack at 5000 K, held it at 3200 K for 4.5 ps, cooled it to 1400 K in 9 ps and then to 100 K, and relaxed it. r²SCAN at 500 eV (PAW, Γ point, dipole correction) then relaxed it for up to 12 steps, towards 0.12 eV/Å. Atoms tagged 0 stayed where the potentials put them, and those tagged 2 moved as one body. The undoped stacks' and crystalline oxides' values were calculated beforehand in the DFT code, with the same PAW files. A threshold shift is the vacuum step of a blank, which is the same stack with a layer of HfO₂, less this stack's.", "check_against_measurements": "This method missed its check: for six elements, differences between mean shifts were 0.32 V off, where 0.25 was allowed and predicting no change gives 0.44. That supports a large change's direction, and not its size. The other quantities are unchecked. No measured shift was compared for Ca. No measured shift was compared for Ge.", "limits": "There is no silicon channel, gate metal or fixed charge, and the layer was put at the interface by hand. The potentials have no explicit long-range electrostatics. PET-MAD's energies favour large dipoles more than r²SCAN's do, so it probably exaggerates differences between layers. The slab's free faces can set its gap. The melt's height is fixed by an assumed volume for each oxide, which the added thickness mostly repeats.", "note": "This is one small glass. Its step scatters from glass to glass by 0.6 to 1.2 V, depending on the layer, so only the mean of many is a prediction. A state's shares are as the DFT code divides it among the atoms, and another division would give other shares.", "zero_of_the_shifts": "The blank only adds HfO₂ to HfO₂, which should shift nothing, yet its vacuum step lies 0.26 ± 0.05 V from that of the stack with no layer, for an unknown cause. So the zero of these shifts is unsure by about that much, and those from the blank were mostly more negative than the measured ones. This layer's mean shift is negative from the blank and positive from the stack with no layer, so the calculation doesn't show which way it moves a threshold.", "threshold_shift_of_all_cells_V": {"mean": -0.26, "standard_error": 0.087, "cells": 128, "mean_from_the_stack_with_no_layer": 0.005}, "r2SCAN": {"vacuum_step_hafnia_less_silica_eV": -0.13, "slab_gap_eV": 3.924, "highest_filled_state_shares": {"O": 0.94, "Si": 0.04, "Hf": 0.0, "Ge": 0.0, "Ca": 0.02}, "lowest_empty_state_shares": {"O": 0.63, "Si": 0.21, "Hf": 0.1, "Ge": 0.06, "Ca": 0.01}, "threshold_shift_V": -0.604, "largest_force_left_eV_per_angstrom": 0.074, "dopants": {"Ca": {"effective_coordination_number": 4.46, "oxygen_bond_angstrom": 2.352, "share_of_its_oxygens_on_Si": 0.56, "share_of_its_oxygens_on_Hf": 0.56}, "Ge": {"effective_coordination_number": 4.23, "oxygen_bond_angstrom": 1.779, "share_of_its_oxygens_on_Si": 0.12, "share_of_its_oxygens_on_Hf": 0.83}}, "Si_O_Si_bridges": 43, "oxygens_on_one_Si": 9, "O_O_bonds": 0}, "structure_from_the_learned_potentials": {"cell_angstrom": [10.5, 10.5, 29.0], "elements": "O O Si O O O O O O O Si O O O Si Si O O Si Si O O Si Si O O Si O Si Si O Si Si Si Si Si O Si Si O Si O Si O O O O O Si O O O O O O Si O O O O O O O Si O O Si O O O O O O Hf Hf Hf O O O Hf O O O O O Hf O O O Hf Hf Hf O O O Hf O O O O O Hf O O O O O O O Hf O O O O Hf O Hf O O Hf Hf O O O Hf O O O O O Hf O Hf Hf Hf Hf O Hf O O O Hf O Hf Ge Ge Ge O Ge O O O O O O O Ge O Ge O O Ca O Ca O O", "tags": "1010001011010010111101101000001110001111111110101111000010000010000101112211222121112211111212222121121221212212111112122111222222211112111222211111111111111111111111", "positions_angstrom": [[8.366, 8.678, 10.012], [10.096, 2.97, 6.107], [0.946, 9.857, 11.408], [10.276, 7.886, 8.231], [8.275, 9.634, 7.587], [0.673, 5.413, 7.349], [8.575, 5.303, 10.164], [6.567, 9.819, 5.442], [2.282, 5.425, 12.143], [0.803, 0.668, 12.364], [7.968, 6.648, 6.456], [5.283, 5.273, 15.426], [10.433, 0.871, 7.652], [6.603, 4.826, 8.448], [6.199, 7.228, 11.954], [10.237, 1.318, 6.097], [3.613, 2.321, 11.215], [8.047, 2.174, 13.374], [7.794, 1.739, 11.86], [1.656, 5.091, 10.745], [8.426, 7.992, 5.6], [0.337, 4.099, 10.854], [4.74, 1.296, 11.78], [3.906, 7.888, 8.006], [4.826, 8.102, 11.981], [9.047, 0.356, 5.473], [1.273, 0.52, 8.483], [5.052, 3.951, 6.627], [8.095, 9.594, 5.974], [8.754, 8.41, 8.539], [6.063, 5.921, 12.789], [3.915, 9.005, 11.015], [3.127, 2.735, 9.719], [2.573, 0.771, 5.943], [4.541, 2.48, 7.078], [5.128, 10.182, 6.108], [2.395, 9.137, 11.594], [0.637, 1.188, 13.935], [8.569, 9.13, 11.564], [7.505, 8.186, 12.324], [7.292, 5.886, 9.453], [4.611, 10.458, 10.887], [10.201, 4.026, 14.636], [2.706, 4.28, 9.746], [0.932, 5.033, 15.183], [2.347, 10.496, 7.379], [6.205, 1.943, 11.549], [4.578, 6.407, 7.858], [9.444, 3.878, 10.125], [1.146, 6.342, 9.794], [6.383, 6.825, 10.315], [8.583, 2.695, 10.792], [7.896, 7.128, 8.025], [5.435, 1.147, 6.789], [3.135, 2.264, 6.282], [9.962, 4.317, 7.07], [8.201, 0.191, 11.635], [4.354, 2.448, 8.684], [2.32, 7.533, 7.768], [6.473, 6.124, 6.099], [8.878, 5.3, 6.346], [1.109, 0.936, 5.262], [3.983, 8.421, 9.508], [0.96, 6.769, 8.243], [9.624, 3.639, 8.516], [4.681, 8.892, 6.993], [5.628, 5.337, 7.25], [1.877, 1.859, 9.168], [3.78, 10.468, 5.184], [10.163, 8.924, 11.826], [1.989, 0.68, 14.7], [0.851, 10.116, 9.771], [5.814, 5.638, 21.806], [7.069, 2.136, 23.387], [5.194, 3.492, 16.565], [6.177, 2.016, 19.684], [8.537, 5.641, 21.992], [5.815, 2.137, 21.805], [5.777, 0.388, 23.762], [3.407, 7.506, 18.271], [5.775, 7.393, 23.762], [9.933, 0.43, 20.216], [4.476, 7.655, 20.135], [8.665, 5.605, 18.795], [0.522, 3.889, 23.754], [9.653, 7.389, 22.28], [2.483, 2.249, 18.437], [9.924, 7.501, 20.098], [10.079, 1.923, 18.276], [3.419, 0.407, 18.499], [8.087, 1.482, 15.325], [7.071, 9.135, 23.387], [7.051, 9.092, 17.746], [3.289, 2.14, 22.002], [5.817, 9.134, 21.804], [9.652, 3.889, 22.279], [0.523, 0.388, 23.754], [10.321, 7.211, 17.135], [8.539, 9.138, 21.994], [4.743, 3.818, 20.084], [4.255, 0.256, 16.19], [4.401, 7.392, 22.292], [6.543, 2.757, 15.378], [8.218, 7.387, 23.81], [2.964, 3.889, 23.814], [1.928, 4.098, 20.055], [5.776, 3.891, 23.762], [9.943, 3.776, 20.121], [8.216, 3.889, 23.806], [1.814, 9.138, 23.387], [7.803, 1.661, 17.692], [0.522, 7.389, 23.754], [7.239, 7.394, 19.727], [7.411, 3.56, 19.891], [6.6, 5.422, 19.477], [4.711, 9.285, 18.071], [8.844, 3.652, 18.012], [0.565, 5.633, 21.798], [9.849, 0.652, 14.736], [1.815, 5.637, 23.386], [7.07, 5.639, 23.387], [9.618, 9.505, 18.254], [1.824, 7.049, 19.428], [0.443, 4.716, 17.848], [9.652, 0.39, 22.281], [3.287, 9.141, 22.001], [2.963, 0.39, 23.816], [3.288, 5.64, 22.0], [0.562, 2.137, 21.8], [8.218, 0.388, 23.809], [4.403, 0.39, 22.293], [7.314, 0.29, 19.793], [8.558, 7.624, 18.0], [0.748, 9.109, 19.597], [6.018, 8.989, 19.673], [4.403, 3.891, 22.29], [9.282, 3.4, 15.943], [0.871, 2.168, 19.778], [2.523, 6.687, 16.631], [0.564, 9.134, 21.799], [8.535, 2.138, 21.993], [1.816, 2.138, 23.386], [2.961, 7.389, 23.815], [0.313, 5.647, 19.701], [3.634, 1.219, 14.818], [0.939, 5.972, 16.663], [5.765, 9.596, 16.454], [6.924, 10.412, 15.442], [5.936, 6.612, 16.328], [4.99, 1.998, 18.074], [2.233, 9.218, 18.148], [9.258, 4.832, 13.693], [3.716, 4.596, 17.631], [7.66, 6.763, 16.408], [5.198, 8.092, 15.713], [6.764, 4.318, 17.676], [8.831, 0.547, 18.739], [4.678, 0.389, 20.125], [3.291, 3.752, 19.023], [3.717, 2.926, 15.188], [0.592, 2.82, 13.965], [3.112, 5.07, 14.103], [5.359, 6.549, 18.024], [7.17, 4.464, 13.925], [1.912, 0.346, 19.936], [4.495, 0.914, 13.329]]}, "structure_after_r2SCAN": {"cell_angstrom": [10.5, 10.5, 29.0], "elements": "O O Si O O O O O O O Si O O O Si Si O O Si Si O O Si Si O O Si O Si Si O Si Si Si Si Si O Si Si O Si O Si O O O O O Si O O O O O O Si O O O O O O O Si O O Si O O O O O O Hf Hf Hf O O O Hf O O O O O Hf O O O Hf Hf Hf O O O Hf O O O O O Hf O O O O O O O Hf O O O O Hf O Hf O O Hf Hf O O O Hf O O O O O Hf O Hf Hf Hf Hf O Hf O O O Hf O Hf Ge Ge Ge O Ge O O O O O O O Ge O Ge O O Ca O Ca O O", "tags": "1010001011010010111101101000001110001111111110101111000010000010000101112211222121112211111212222121121221212212111112122111222222211112111222211111111111111111111111", "positions_angstrom": [[8.399, 8.687, 10.014], [10.096, 2.97, 6.107], [0.984, 9.835, 11.374], [10.276, 7.886, 8.231], [8.275, 9.634, 7.587], [0.673, 5.413, 7.349], [8.559, 5.276, 10.182], [6.567, 9.819, 5.442], [2.42, 5.493, 12.035], [0.913, 0.689, 12.254], [7.968, 6.648, 6.456], [5.644, 5.414, 15.203], [10.433, 0.871, 7.652], [6.603, 4.826, 8.448], [6.212, 7.24, 11.885], [10.237, 1.318, 6.097], [3.666, 2.395, 11.189], [8.188, 2.272, 13.196], [7.855, 1.725, 11.747], [1.698, 5.118, 10.703], [8.426, 7.992, 5.6], [0.383, 4.124, 10.829], [4.811, 1.351, 11.678], [3.906, 7.888, 8.006], [4.881, 8.168, 11.956], [9.047, 0.356, 5.473], [1.273, 0.52, 8.483], [5.052, 3.951, 6.627], [8.095, 9.594, 5.974], [8.754, 8.41, 8.539], [5.983, 5.879, 12.624], [3.934, 9.035, 10.987], [3.123, 2.753, 9.702], [2.573, 0.771, 5.943], [4.541, 2.48, 7.078], [5.128, 10.182, 6.108], [2.421, 9.096, 11.573], [0.814, 1.3, 13.792], [8.606, 9.102, 11.576], [7.553, 8.117, 12.314], [7.304, 5.882, 9.441], [4.576, 10.505, 10.814], [10.43, 4.186, 14.315], [2.693, 4.294, 9.661], [1.164, 5.193, 14.825], [2.347, 10.496, 7.379], [6.284, 1.947, 11.373], [4.578, 6.407, 7.858], [9.488, 3.881, 10.118], [1.135, 6.368, 9.79], [6.415, 6.888, 10.246], [8.677, 2.616, 10.663], [7.896, 7.128, 8.025], [5.435, 1.147, 6.789], [3.135, 2.264, 6.282], [9.962, 4.317, 7.07], [8.202, 0.15, 11.65], [4.354, 2.448, 8.684], [2.32, 7.533, 7.768], [6.473, 6.124, 6.099], [8.878, 5.3, 6.346], [1.109, 0.936, 5.262], [4.005, 8.423, 9.497], [0.96, 6.769, 8.243], [9.624, 3.639, 8.516], [4.681, 8.892, 6.993], [5.628, 5.337, 7.25], [1.881, 1.846, 9.187], [3.78, 10.468, 5.184], [10.199, 8.923, 11.834], [2.18, 0.852, 14.563], [0.872, 10.072, 9.738], [6.232, 5.73, 21.475], [7.486, 2.228, 23.056], [5.487, 3.683, 16.357], [6.579, 2.125, 19.367], [8.955, 5.732, 21.662], [6.232, 2.229, 21.474], [6.194, 0.479, 23.431], [3.806, 7.488, 17.925], [6.193, 7.485, 23.431], [10.336, 0.523, 19.883], [4.901, 7.706, 19.809], [9.042, 5.734, 18.464], [0.94, 3.981, 23.423], [10.071, 7.48, 21.95], [2.89, 2.389, 18.138], [10.351, 7.601, 19.775], [10.43, 2.033, 17.945], [3.801, 0.497, 18.19], [8.288, 1.606, 15.148], [7.489, 9.227, 23.056], [7.421, 9.198, 17.399], [3.707, 2.231, 21.671], [6.235, 9.226, 21.473], [10.069, 3.98, 21.948], [0.94, 0.48, 23.424], [10.736, 7.333, 16.872], [8.956, 9.23, 21.663], [5.125, 3.898, 19.798], [4.469, 0.362, 15.997], [4.819, 7.483, 21.961], [6.758, 2.893, 15.156], [8.636, 7.479, 23.48], [3.381, 3.981, 23.483], [2.282, 4.174, 19.805], [6.193, 3.983, 23.432], [10.318, 3.877, 19.783], [8.634, 3.98, 23.475], [2.232, 9.229, 23.056], [8.142, 1.771, 17.382], [0.939, 7.48, 23.424], [7.684, 7.534, 19.432], [7.799, 3.68, 19.588], [7.006, 5.568, 19.211], [5.077, 9.354, 17.764], [9.194, 3.792, 17.716], [0.983, 5.724, 21.467], [10.047, 0.765, 14.619], [2.233, 5.728, 23.055], [7.488, 5.73, 23.056], [10.0, 9.616, 17.917], [2.258, 7.026, 19.074], [0.834, 4.806, 17.517], [10.07, 0.481, 21.95], [3.704, 9.233, 21.671], [3.38, 0.481, 23.486], [3.705, 5.732, 21.669], [0.979, 2.228, 21.469], [8.636, 0.479, 23.478], [4.821, 0.481, 21.962], [7.718, 0.389, 19.467], [8.946, 7.745, 17.661], [1.13, 9.21, 19.261], [6.412, 9.076, 19.347], [4.821, 3.983, 21.959], [9.517, 3.605, 15.641], [1.246, 2.28, 19.441], [2.888, 6.775, 16.195], [0.982, 9.226, 21.469], [8.953, 2.23, 21.662], [2.234, 2.23, 23.055], [3.379, 7.481, 23.484], [0.71, 5.742, 19.374], [3.819, 1.397, 14.701], [1.294, 6.072, 16.33], [6.05, 9.689, 16.18], [7.113, 10.555, 15.126], [6.376, 6.759, 16.023], [5.363, 2.14, 17.786], [2.645, 9.237, 17.889], [9.466, 4.935, 13.337], [4.069, 4.908, 17.495], [8.096, 6.891, 16.025], [5.546, 8.185, 15.393], [7.12, 4.446, 17.406], [9.219, 0.655, 18.418], [5.086, 0.475, 19.793], [3.652, 3.89, 18.784], [3.944, 3.1, 15.061], [0.76, 2.916, 13.698], [3.52, 5.432, 13.902], [5.854, 6.717, 17.724], [7.396, 4.542, 13.686], [2.278, 0.458, 19.573], [4.679, 1.007, 13.239]]}, "run_times": ["melt and quench of 2 cells with the learned potential PET-MAD, 64 runs (166 atoms): 2,285 to 4,811 s each on 4 vCPUs (AMD EPYC, Intel Xeon).", "r²SCAN relaxation, 128 runs (166 atoms): 95 to 694 s each on 16 vCPUs (AMD EPYC, Intel Xeon).", "HSE06 single point, 4 runs (166 atoms): 393 to 558 s each on 16 vCPUs (AMD EPYC)."]}